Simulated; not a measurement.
{"formula": "SrCuF4", "space_group": "I4/mcm", "property": "infrared spectrum", "method": {"name": "PBEsol+U (U = 7 eV on Cu), from the harmonic vibrations at Γ and the Born charges", "program": "dft", "known_error": "In our tests of r²SCAN on 200 measured infrared and Raman lines of 41 crystals, half of the frequencies were within 1.6% and nine in ten within 7%, soft ones worst, but no intensity was compared with a measurement; none of those tests was in PBEsol+U."}, "notes": ["By symmetry, the optical modes are 2A1g + B1g + 2B2g + 4Eg, seen in Raman spectra alone; 3A2u + 5Eu, seen in infrared spectra alone; and A1u + 2A2g + 3B1u + B2u, seen in neither.", "The lines are at their harmonic, transverse frequencies. Stability away from Γ wasn't calculated. Only some are described one by one, mostly the strongest. Intensities are areas, averaged over directions and for a mole of the formula as it's written. A relative one has the largest as 100, and is null where symmetry forbids the line. Brackets give the direction of the field that is absorbed. Only the main shares of the kinetic energy are given. A line with no motion named may still stretch bonds.", "The remaining notes are on the crystal's structure and ground state.", "r²SCAN can choose the wrong magnetic order, or give one to a crystal that really has none."], "caution": "Some of these results are doubtful; see the notes after them.", "structure": {"cell": {"a": 5.66, "c": 10.592}, "sites": [["Sr", "4a", 0, 0, 0.25], ["Cu", "4d", 0, 0.5, 0], ["F", "16l", 0.1697, 0.6697, 0.124]], "relaxed_in": "r²SCAN", "starting_structure": "a measured one from the Crystallography Open Database"}, "values": {"infrared_active_lines": 8, "strongest_line_cm-1": 456, "its_intensity_km_per_mol": 320, "total_intensity_km_per_mol": 1229, "highest_polar_longitudinal_frequency_cm-1": 543, "lines": [{"frequency_cm-1": 72, "symmetry": "Eg", "relative_intensity": null, "raman_active": true, "kinetic_energy": "F 96%", "motion": "turns CuF₄ groups"}, {"frequency_cm-1": 92, "symmetry": "Eu (⊥ c)", "relative_intensity": 17, "raman_active": false, "kinetic_energy": "Cu 72%, F 28%", "motion": "shifts CuF₄ groups"}, {"frequency_cm-1": 146, "symmetry": "Eu (⊥ c)", "relative_intensity": 24, "raman_active": false, "kinetic_energy": "Sr 52%, Cu 31%, F 17%"}, {"frequency_cm-1": 171, "symmetry": "A2u (∥ c)", "relative_intensity": 33, "raman_active": false, "kinetic_energy": "F 81%, Sr 17%", "motion": "bends CuF₄ groups"}, {"frequency_cm-1": 206, "symmetry": "A2u (∥ c)", "relative_intensity": 12, "raman_active": false, "kinetic_energy": "Sr 44%, Cu 33%, F 23%"}, {"frequency_cm-1": 240, "symmetry": "Eu (⊥ c)", "relative_intensity": 44, "raman_active": false, "kinetic_energy": "F 70%, Cu 29%", "motion": "bends CuF₄ groups"}, {"frequency_cm-1": 287, "symmetry": "Eu (⊥ c)", "relative_intensity": 71, "raman_active": false, "kinetic_energy": "F 85%", "motion": "bends CuF₄ groups"}, {"frequency_cm-1": 456, "symmetry": "A2u (∥ c)", "relative_intensity": 100, "raman_active": false, "kinetic_energy": "F 62%, Cu 38%", "motion": "stretches Cu–F antisymmetrically"}, {"frequency_cm-1": 466, "symmetry": "Eu (⊥ c)", "relative_intensity": 82, "raman_active": false, "kinetic_energy": "F 68%, Cu 32%", "motion": "stretches Cu–F antisymmetrically"}, {"frequency_cm-1": 488, "symmetry": "B2g", "relative_intensity": null, "raman_active": true, "kinetic_energy": "F 100%", "motion": "stretches Cu–F symmetrically"}], "all_absorbing_lines_cm-1": [92, 146, 171, 206, 240, 287, 456, 466], "their_relative_intensities": [17, 24, 33, 12, 44, 71, 100, 82]}, "ground_state": {"method": "r²SCAN", "program": "dft", "energy_above_hull_meV_per_atom": 0, "magnetic_order": "antiferromagnetic"}, "notes_on_the_results": {"notes": ["Perturbation theory here doesn't take r²SCAN with spin, so the crystal was relaxed again in PBEsol+U, with a U of 7 eV on Cu. These results are for that crystal, and the structure that is given is the one from which it began. The new cell is 0.8% smaller, and its gap on the k-mesh is 3.52 eV.", "The second strongest line, at 466 cm⁻¹, is 82% as strong as the strongest, so a small error could make them change places.", "The Born charges, as means over directions and each element's atoms, are 2.52 for Sr, 1.95 for Cu and −1.12 for F.", "The remaining notes are on the crystal's structure and ground state.", "Learned potentials relaxed some other structures of this formula and put them higher, and DFT didn't calculate them, so one may still be lower.", "Without a U, the gap in r²SCAN of a compound with moments on an open d shell can be several times too narrow."]}, "run_times": {"this_property": ["PBEsol+U single point, 5 runs (24 atoms, spin-polarised): from 5 s (16 k-points, light settings) to 46 s (36 k-points) on 4 vCPUs, summing to 2.4 min.", "PBEsol+U search for the lowest filling of the orbitals, 2 runs (24 atoms, 8 k-points, spin-polarised, light settings): 15 to 39 s each on 4 vCPUs.", "PBEsol+U relaxation (24 atoms, 36 k-points, spin-polarised, 5 steps): 44 s on 16 vCPUs (Intel Xeon).", "PBEsol+U single point with band energies, 2 runs (24 atoms, 128 k-points, spin-polarised): 14 s (bands at 12 k-points) and 16 s (bands at 43 k-points) on 16 vCPUs (AMD EPYC).", "PBEsol+U DFPT Γ-point phonons, permittivity and Born charges with their ground state (24 atoms, 36 k-points, spin-polarised): 7.8 min on 16 vCPUs (AMD EPYC).", "Together these used 2.6 vCPU-hours."]}}